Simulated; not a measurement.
{"formula": "Zr5CuPb3", "space_group": "P6_3/mcm", "property": "electric field gradients and quadrupole couplings", "method": {"name": "r²SCAN", "program": "dft", "known_error": "In our tests on 74 crystals, 83 quadrupole couplings of various elements lay typically 10% from the measured ones, and within 25% four times in five, though small ones can be far off."}, "notes": ["The gradients are for atoms at rest. Vzz is the tensor's principal value of largest size. A coupling is the size of eQVzz/h, for the isotope's tabulated quadrupole moment Q (Stone, IAEA, INDC(NDS)-0833, 2021). A site's number counts its element's sites in the structure's order.", "Spin–orbit coupling is left out, which can move the gradients at and beside Pb. In our tests it moved some heavy elements' by next to nothing, and Bi's in Bi₂Se₃ by over half.", "We haven't compared a gradient at Pb with measurement, so the known error doesn't cover it."], "caution": "Some of these results are doubtful; see the notes after them.", "structure": {"cell": {"a": 8.75, "c": 5.93}, "sites": [["Zr", "4d", "1/3", "2/3", 0], ["Zr", "6g", 0.2565, 0, 0.25], ["Cu", "2b", 0, 0, 0], ["Pb", "6g", 0.6126, 0, 0.25]], "relaxed_in": "r²SCAN", "starting_structure": "a calculated one from the Materials Project"}, "values": {"sites": {"Zr1": {"Vzz_1e21_V_per_m2": -1.12, "asymmetry": 0.0, "isotope": "91Zr", "quadrupole_coupling_size_MHz": 4.78, "highest_NQR_line_MHz": 1.43}, "Zr2": {"Vzz_1e21_V_per_m2": -1.22, "asymmetry": 0.15, "isotope": "91Zr", "quadrupole_coupling_size_MHz": 5.18, "highest_NQR_line_MHz": 1.55}, "Cu": {"Vzz_1e21_V_per_m2": 1.23, "asymmetry": 0.0, "Vzz_axis": "along c (towards a neighbouring Cu)", "isotope": "63Cu", "quadrupole_coupling_size_MHz": 6.52, "highest_NQR_line_MHz": 3.26}, "Pb": {"Vzz_1e21_V_per_m2": 18.4, "asymmetry": 0.86}}}, "ground_state": {"method": "r²SCAN", "program": "dft", "energy_above_hull_meV_per_atom": 0, "magnetic_order": "none"}, "notes_on_the_results": {"notes": ["At Cu, a coarser mesh of k-points changes the gradient by 21%.", "By Löwdin's projections, Cu's d orbitals hold 9.63 electrons, and dxy + dx²−y² − (dxz + dyz)/2 − dz² is +0.01, with z along the axis of Vzz. These counts move charge from anions to cations, so they compare only between sites with like neighbours, and to about 0.03 electron. A positive imbalance makes Vzz more positive, but uneven p orbitals, which aren't counted, often outweigh it.", "At Zr1, Zr2 and Pb, a coarser mesh of k-points may change the gradient by up to a quarter, or by 0.04 × 10²¹ V/m² where it is small.", "Where the asymmetry is near 1, Vzz's sign and axis say little."]}, "run_times": {"this_property": ["r²SCAN single point with electric field gradients, 2 runs (18 atoms): 15 s (324 k-points) and 21 s (704 k-points) on 16 vCPUs (AMD EPYC).", "r²SCAN single point (18 atoms, 324 k-points): 14 s on 16 vCPUs (AMD EPYC).", "Together these used 13 vCPU-minutes."]}}